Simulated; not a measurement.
{"formula": "CoSCl", "space_group": "Pmmn", "property": "band gap", "method": {"name": "HSE06, without phonons or spin–orbit coupling, but for the values that name the coupling", "program": "dft", "known_error": "In our tests on eight compounds of Cr, Fe, Co or Ni without moments, HSE06's gap was always wider than the measured one, by 0.5 to 2.3 eV, about as much as it lay above plain r²SCAN's."}, "notes": ["If this gap lies between the filled and the empty d levels of Co, HSE06 may overstate it, since in pyrite it sets such levels over 1 eV farther apart than GW does (Zhang and Jiang, 2021, Front. Chem. 9, 747972).", "The change that spin–orbit coupling makes to the gap is from HSE06 made self-consistent with it.", "Coordinates of k are in the reciprocal axes of the conventional cell."], "caution": "The crystal's structure or ground state is in some doubt; see the notes after the results.", "structure": {"origin_choice": 2, "cell": {"a": 3.279, "b": 4.427, "c": 7.29}, "sites": [["Co", "2a", 0.25, 0.25, 0.1339], ["S", "2b", 0.25, 0.75, 0.0691], ["Cl", "2b", 0.25, 0.75, 0.6516]], "relaxed_in": "r²SCAN+rVV10", "starting_structure": "a calculated one, made by putting other elements into a structure from the Materials Project or the Crystallography Open Database and relaxing it with the learned potential PET-OMat"}, "values": {"band_gap_eV": 1.18, "gap_type": "indirect", "valence_top_at": "Γ", "conduction_bottom_at": "zone-boundary point k = (0, 0, 0.5)", "least_direct_gap_eV": 1.3, "least_direct_gap_at": "Γ", "band_gap_with_spin_orbit_eV": 1.18, "least_direct_gap_with_spin_orbit_eV": 1.3}, "ground_state": {"method": "r²SCAN+rVV10", "program": "dft", "energy_above_hull_meV_per_atom": 83, "band_gap_eV": 0.18, "magnetic_order": "none"}, "notes_on_the_results": {"notes": ["The remaining notes are on the crystal's structure and ground state.", "Another structure of this formula, one from OQMD in space group C2/m, lies 11 meV per atom below the crystal."]}, "run_times": {"this_property": ["HSE06 single point with band energies (6 atoms, 128 k-points, bands at 1 k-point): 8 s on 16 vCPUs (AMD EPYC).", "r²SCAN+SOC single point with band energies (6 atoms, 120 k-points, with a search for the band edges over many further k-points): 5 s on 16 vCPUs (Intel Xeon).", "HSE06+SOC single point (6 atoms, 128 k-points): 69 s on 16 vCPUs (Intel Xeon).", "r²SCAN single point, 2 runs (6 atoms): 7 s (96 k-points) and 11 s (360 k-points) on 4 vCPUs (Intel Xeon).", "r²SCAN single point with band energies, 2 runs (6 atoms, 210 k-points): 7 s (bands at 17 k-points) and 13 s (bands at 209 k-points) on 4 vCPUs (Intel Xeon).", "Together these used 24 vCPU-minutes."]}}